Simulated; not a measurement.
{"property": "energy of a planar fault", "host": "InAs", "host_structure": "zinc-blende", "fault": "intrinsic stacking fault on (1 1 1)", "condition": "2×10²⁰ free holes per cm³", "series": ["The intrinsic stacking fault on (1 1 1) in zinc-blende InAs, by free carriers"], "definition": "The energy is the excess over the perfect crystal, for each unit of the fault's area. The carriers have a uniform background of opposite charge in place of dopants, in the neutral crystal's lattice. The smearing weakens their binding, and a deep level can draw only on the carriers of this short cell.", "method": "r²SCAN, with plane waves and PAW, in a periodic cell of 28 atoms with no vacuum, and one fault in its 49 Å. The stacking defines the structure, so none was searched for. The atoms and the cell relaxed along the normal, keeping the threefold symmetry. The plane waves faded out smoothly about a cutoff of 390 eV, with Gaussian smearing of 0.1 eV, and energies are taken to zero width. It was relaxed on 12×12×1 k-points, and its energy is on 23×23×2. The DFT code's search for lower electronic states ran on each final structure, and included magnetic ones. HSE06, PBEsol and LDA repeated it as single points on r²SCAN's structures, at 300, 300 and 300 eV. The structures were scaled by 0.996 for PBEsol and 0.986 for LDA, which brings the pure host to that functional's own volume. HSE06 took the coarser mesh, and its energies add r²SCAN's change from that to the finer one. There is no spin–orbit coupling, and no vibration or temperature. Neighbours are listed out to 3.23 Å, or to 1.22 times the nearest one's distance if that is more.", "known_errors": "Against measured intrinsic, I2 and single Shockley faults in 20 semiconductors, the median error was 10% (6 mJ/m²) in r²SCAN, 11% in HSE06, 18% in PBEsol and 29% in LDA. r²SCAN missed by a factor of 1.7 to 4.6 in ZnO, where it was low, and in GaN, InN, BeO, ZnS and ZnSe, where it was high. Other stackings' energies weren't checked. Cells half as long again moved 14 faults' energies by 1.2 mJ/m² (0.5%) on average, and at most by 9 (2.5%). The effect of strain or of carriers hasn't been checked against measurements.", "doubts": ["Some of these results are doubtful; see the notes after them."], "fault_energy_mJ_per_m2": {"r2SCAN": 29.4, "HSE06": 26.2, "PBEsol": 31.5, "LDA": 34.9}, "agreement": "The methods agree on the sign. They span 8.7, or 29% of their mean size.", "at_the_fault_r2SCAN": {"energy_for_each_cell_of_the_plane_meV": 29.6, "area_of_that_cell_ang2": 16.16, "on_the_coarser_mesh_mJ_per_m2": 28.9, "expansion_along_the_normal_ang": 0.031, "layers_by_cubic_or_hexagonal_stacking": "cccccchhcccccc", "nearest_inequivalent_atoms": [{"element": "As", "height_ang": -3.98, "stacking": "cubic", "neighbours_ang": "4 In at 2.647", "bader_charge_e": -0.84}, {"element": "In", "height_ang": -3.1, "stacking": "hexagonal", "neighbours_ang": "3 As at 2.647, 1 As at 2.653", "bader_charge_e": 0.85}, {"element": "As", "height_ang": -0.44, "stacking": "hexagonal", "neighbours_ang": "3 In at 2.648, 1 In at 2.653", "bader_charge_e": -0.84}, {"element": "In", "height_ang": 0.44, "stacking": "hexagonal", "neighbours_ang": "4 As at 2.649", "bader_charge_e": 0.86}, {"element": "As", "height_ang": 3.1, "stacking": "hexagonal", "neighbours_ang": "3 In at 2.646, 1 In at 2.652", "bader_charge_e": -0.84}, {"element": "In", "height_ang": 3.98, "stacking": "cubic", "neighbours_ang": "4 As at 2.646", "bader_charge_e": 0.85}]}, "perfect_crystal_r2SCAN": {"space_group": "F-43m (216)", "unstrained_cell_to_which_the_indices_refer": {"a_ang": 6.109, "b_ang": 6.109, "c_ang": 6.109, "alpha": 90.0, "beta": 90.0, "gamma": 90.0}, "bulk_modulus_at_fixed_shape_and_sites_GPa": 57, "unstrained_gap_eV": 0.09, "atoms": [{"element": "As", "neighbours_ang": "4 In at 2.645", "bader_charge_e": -0.84}, {"element": "In", "neighbours_ang": "4 As at 2.645", "bader_charge_e": 0.85}]}, "structure_r2SCAN": {"space_group": "P3m1 (156)", "cell_ang": [[4.32, 0.0, 0.0], [2.16, 3.741, 0.0], [0.0, 0.0, 49.41]], "atoms_ang": ["In 0.000 0.000 -0.015", "As 0.000 0.000 2.630", "In 4.320 2.494 3.512", "As 4.320 2.494 6.157", "In 2.160 1.247 7.040", "As 2.160 1.247 9.685", "In 0.000 0.000 10.567", "As 0.000 0.000 13.212", "In 4.320 2.494 14.095", "As 4.320 2.494 16.740", "In 2.160 1.247 17.622", "As 2.160 1.247 20.266", "In 0.000 0.000 21.154", "As 0.000 0.000 23.807", "In 2.160 1.247 24.695", "As 2.160 1.247 27.347", "In 0.000 0.000 28.231", "As 0.000 0.000 30.874", "In 4.320 2.494 31.757", "As 4.320 2.494 34.402", "In 2.160 1.247 35.285", "As 2.160 1.247 37.930", "In 0.000 0.000 38.812", "As 0.000 0.000 41.457", "In 4.320 2.494 42.340", "As 4.320 2.494 44.985", "In 2.160 1.247 45.868", "As 2.160 1.247 48.513"]}, "notes_on_the_results": {"doubts": ["In HSE06 the DFT code warned of gap_may_close. That is a numerical caution on a cell with little or no gap, and not a finding."]}, "run_times": ["r²SCAN relaxation of the perfect crystal, in the DFT code (2 atoms): 10 s on 8 vCPUs (AMD EPYC).", "r²SCAN relaxation of a fault, with single points of it and of the perfect crystal, in the DFT code (28 atoms): 1,276 s on 16 vCPUs (Intel Xeon Platinum 8259CL).", "HSE06 single points on r²SCAN's structures, in the DFT code (28 atoms): 1,638 s on 16 vCPUs (Intel Xeon Platinum 8259CL).", "PBEsol search for the perfect crystal's volume, in the DFT code (2 atoms): 4 s on 8 vCPUs (AMD EPYC).", "PBEsol single points on r²SCAN's structures, in the DFT code (28 atoms): 288 s on 16 vCPUs (Intel Xeon 6975P-C).", "LDA search for the perfect crystal's volume, in the DFT code (2 atoms): 4 s on 8 vCPUs (AMD EPYC).", "LDA single points on r²SCAN's structures, in the DFT code (28 atoms): 335 s on 16 vCPUs (Intel Xeon)."]}